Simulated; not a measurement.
{"formula": "Sr2FeHfO6", "space_group": "C2/m", "property": "magnetic moments under pressure", "method": {"name": "r²SCAN+U (U = 2.5 eV on Fe), from cells of slightly less and more volume with the shape and atoms relaxed, at 0 K", "program": "dft", "known_error": "In our tests of r²SCAN on three strongly magnetic metals, the net moment's fall with pressure was within 12% of the measured one in two of them, but three times too small in YFe₂, and in 29 crystals whose d ln m/d ln V was 1 or more, another meta-GGA found no magnetic order in half, and typically differed by a factor of two in the rest."}, "notes": ["The values leave out spin–orbit coupling.", "The remaining notes are on the crystal's structure and ground state.", "r²SCAN+U can choose the wrong magnetic order, or give one to a crystal that really has none."], "caution": "Some of these results are doubtful; see the notes after them.", "values": {"log_moment_slope_with_log_volume": 0.33, "hydrostatic_bulk_modulus_GPa": 161}, "structure": {"cell": {"a": 9.769, "b": 5.612, "c": 9.728, "beta": 109.34}, "sites": [["Sr", "4i", 0.122, 0, 0.3776], ["Sr", "4i", 0.3752, 0, 0.1301], ["Fe", "2a", 0, 0, 0], ["Fe", "2d", 0, 0.5, 0.5], ["Hf", "4i", 0.2537, 0, 0.7529], ["O", "4i", 0.1558, 0, 0.9037], ["O", "4i", 0.3672, 0, 0.6022], ["O", "8j", 0.1019, 0.2384, 0.1336], ["O", "8j", 0.117, 0.2529, 0.6325]], "relaxed_in": "r²SCAN+U (U = 2.5 eV on Fe)", "starting_structure": "a calculated one from the Materials Project"}, "ground_state": {"method": "r²SCAN+U", "program": "dft", "energy_above_hull_meV_per_atom": 49, "magnetic_order": "antiferromagnetic"}, "notes_on_the_results": {"notes": ["With 2% less and more volume (steps of 0.02 in ln V), and the shape and atoms relaxed, in the same magnetic order, the pressure changes by +3.36 and −3.06 GPa, which is a bulk modulus of 161 GPa. Each 1% of volume changes a by 0.35%, b by 0.34% and c by 0.34%, and the angles too.", "The integral of the spin density's size, which is 0.43 μB per atom, changes by −0.64% when squeezed and by +0.67% when stretched, so d ln m/d ln V is 0.33.", "Its elastic constants didn't settle whether the structure is mechanically stable, and these results are for it with its symmetry kept.", "The remaining notes are on the crystal's structure and ground state.", "The crystal comes out as a metal with its U, which suits insulators: a U favours moments, and an order of charges or orbitals that would open a gap can be missed."]}, "run_times": {"this_property": ["r²SCAN+U relaxation in a fixed cell, 9 runs (40 atoms, 200 k-points, spin-polarised): from 3.5 min (5 steps) to 14 min (8 steps) on 16 vCPUs, summing to 87 min."]}}